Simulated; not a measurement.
{"formula": "MgRhGa2", "space_group": "P2_1/c", "property": "optical response and colour of a metal", "method": {"name": "r²SCAN", "program": "dft", "known_error": "In our tests on 21 metals, its reflectance near 633 nm missed the measured one by 4 percentage points in the median, but by 19 to 28 in copper, TiN and AuAl₂, and in an earlier test by 38 in VN."}, "notes": ["The spectrum is that of independent particles, without local fields or spin–orbit coupling. The free electrons' damping isn't calculated, but taken as 0.1 eV. The transitions between bands are smeared by 0.1 eV, and their lifetimes, which would smooth peaks and dips, are left out.", "A reflectance is a flat surface's at normal incidence, and the colour is that of its mirror reflection in daylight. They and ε are means over polarisations. The film is free-standing and has that mean ε, and the sunlight is AM1.5G. The sphere is far smaller than the wavelength, and a value for a range is a mean over photon energy.", "The lowest plasmon is taken as the first energy at which ε₁ rises through zero with an ε₂ under 2, or under 5 if that zero is sharp. The strongest peak of energy loss can lie far higher. Over 8 eV ε₁ often grazes zero, so the plasmon can be many eV wide, and another zero could have counted. Its energy hasn't been tested against measurement."], "caution": "The crystal's structure or ground state is in some doubt; see the notes after the results.", "structure": {"cell": {"a": 5.202, "b": 7.426, "c": 8.172, "beta": 124.58}, "sites": [["Mg", "4e", 0.1912, 0.0469, 0.3038], ["Rh", "4e", 0.287, 0.1018, 0.6923], ["Ga", "4e", 0.22, 0.7275, 0.0836], ["Ga", "4e", 0.3731, 0.1347, 0.0314]], "relaxed_in": "r²SCAN", "starting_structure": "a guess, made by putting other elements into another crystal's structure, and relaxing or resizing it with learned potentials"}, "values": {"unscreened_plasma_energy_of_free_electrons_eV": 2.5, "least_unscreened_plasma_energy_over_polarisations_eV": 2.02, "polarisation_of_plasmon_and_onset": "in the direction in which the crystal conducts best", "lowest_plasmon_eV": 15.36, "interband_onset_eV": null, "reflectance_percent": {"450 nm": 51, "550 nm": 52, "633 nm": 52, "650 nm": 52}, "permittivity_at_633_nm": {"ε1": 6.1, "ε2": 23}, "interband_ε2": {"0.5 eV": 67, "0.75 eV": 39, "1 eV": 33, "1.25 eV": 28, "1.5 eV": 21, "2 eV": 23, "3 eV": 16, "5 eV": 9.8}, "colour_CIELAB": {"L*": 77, "a*": 1, "b*": 1, "C*": 2}, "sunlight_absorbed_by_an_opaque_piece_percent": 46, "daylight_through_a_10_nm_film_percent": 22, "width_of_hyperbolic_range_eV": 0.0, "absorption_of_a_small_sphere_in_water_um2_per_um3": {"400 to 700 nm": 13, "700 to 1350 nm": 5.2}, "mean_interband_ε2_from_800_to_2500_nm": 34}, "ground_state": {"method": "r²SCAN", "program": "dft", "energy_above_hull_meV_per_atom": 0, "magnetic_order": "none"}, "notes_on_the_results": {"notes": ["The free electrons' plasma energy is 2.50 eV (2.8 along b, 2.6 nearly perpendicular to the ab plane and 2.0 at 6° from a). The plasmon is given for light polarised in the direction in which the crystal conducts best. That polarisation's ε₁ first rises through zero at 0.48 eV, but with an ε₂ of 62 that is too damped to count as a plasmon. The lowest zero that is sharp, or has little loss, is the plasmon at 15.36 eV.", "For light polarised in the direction in which the crystal conducts best, the ε₂ of the transitions between bands is already over 1 at 0.3 eV, the lowest energy that is looked at, so no onset is given. A clear window, in which it stays under 1 just above the plasmon, is looked for only where the plasmon lies under 5 eV.", "At 633 nm, depending on the polarisation, the reflectance runs from 51 to 54%, a contrast of 4 points by the unrounded values.", "The absorption of a small sphere of it in water has no strong, clear peak between 0.5 and 5 eV, but rises to 54 μm² per μm³ by 5 eV. The sphere's plasmon needs ε₁ near −3.5 and a small ε₂.", "From 3.11 eV to 4.51 eV, ε₁ is negative for one polarisation and positive for another, and that is the widest of several such stretches. But to count as hyperbolic it has to be larger in size than ε₂ in both, and no such range is 0.05 eV wide. Within that stretch it comes nearest at 3.92 eV, where ε is −2.7 + 11i along b and 2.1 + 11i at 5° from a.", "The remaining notes are on the crystal's structure and ground state.", "Learned potentials relaxed some other structures of this formula and put them higher, and DFT didn't calculate them, so one may still be lower."]}, "run_times": {"this_property": ["r²SCAN single point with independent-particle optics (16 atoms, 240 k-points, 120-point k-mesh for the optics, 206 bands, k·p interpolation between the k-points): 64 s on 16 vCPUs (AMD EPYC)."]}}